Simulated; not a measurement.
{"formula": "Cu3SiO4", "space_group": "I-42m", "property": "piezoelectric response", "method": {"name": "PBEsol+U (U = 7 eV on Cu), from the Berry phases and stresses of strained cells, the Born charges and the vibrations at Γ, at 0 K", "program": "dft", "known_error": "In our tests of r²SCAN on three crystals like wurtzite, d₃₃ was 2 to 20% from the measured one, and a soft crystal's coefficients, or those whose electrons' and atoms' parts largely cancel, can be much further off; none of those tests was on a magnet or was in PBEsol+U."}, "notes": ["The coefficients are the independent ones of one domain, in Voigt's notation, with x along a and y in the plane of a and b. e is for a held strain, and d for a free crystal. Both change sign in the inverted crystal.", "HSE06, or a U, can also open a gap in a crystal that is really a metal, and an insulator's response then doesn't apply to it.", "The remaining notes are on the crystal's structure and ground state.", "r²SCAN binds monovalent Cu in oxides too weakly against divalent Cu and the metal, by about 0.1 eV for each Cu atom in our test against measurement. So it makes Cu₂O unstable against CuO and Cu, though the real one is stable.", "Without a U, r²SCAN can turn an insulating oxide or halide with moments into a metal.", "r²SCAN can give a metal moments that are too large, or that the real one lacks, and can choose the wrong order."], "caution": "Some of these results are doubtful; see the notes after them.", "values": {"largest_longitudinal_e_C_per_m2": null, "largest_longitudinal_d_pC_per_N": null, "largest_shear_d_pC_per_N": null, "size_of_hydrostatic_d_pC_per_N": null, "largest_longitudinal_g_mV_m_per_N": null, "largest_thickness_coupling_k2_percent": null, "largest_shear_thickness_coupling_k2_percent": null, "largest_clamped_film_e31f_C_per_m2": null, "largest_harvesting_figure_GPa": null, "e_C_per_m2": null, "d_pC_per_N": null}, "structure": {"cell": {"a": 4.44, "c": 8.912}, "sites": [["Cu", "2a", 0, 0, 0], ["Cu", "4d", 0, 0.5, 0.25], ["Si", "2b", 0, 0, 0.5], ["O", "8i", 0.2137, 0.2137, 0.3947]], "relaxed_in": "r²SCAN", "starting_structure": "a calculated one from the Open Quantum Materials Database"}, "ground_state": {"method": "r²SCAN", "program": "dft", "energy_above_hull_meV_per_atom": 144, "magnetic_order": "ferromagnetic", "kind_of_order_is_decided_in_this_method": false}, "notes_on_the_results": {"notes": ["No reliable coefficients were found. In r²SCAN the gap is under 0.3 eV, so the crystal was relaxed again in PBEsol+U, with a U of 7 eV on Cu. These results are for that crystal, and the structure that is given is the one from which it began. The new cell is 1.1% larger, and its gap on the k-mesh is 0.23 eV. With the atoms free, the lowest eigenvalue of the elastic constants, which counts a shear's constant twice, is −13.7 GPa. That rests on the vibration at 43 cm⁻¹, a small error in which would change it greatly, so the calculation can't tell whether the crystal is mechanically stable. The lowest eigenvalue belongs to the strain ε₆, with x along a and y in the plane of a and b. What the strained cells gave in PBEsol+U follows. Those numbers are for a cell that is held in this shape, and don't count as results. Elastic constants, with the atoms free and no field: C₁₁ = 186, C₁₂ = 132, C₁₃ = 111, C₃₃ = 168, C₄₄ = 36.2 and C₆₆ = −6.9 GPa. Piezoelectric stress coefficients, with x along a and y in the plane of a and b: e₁₄ = −0.15 and e₃₆ = −4.69 C/m². In PBEsol+U the least direct gap is only 0.25 eV, under our limit of 0.3 eV, below which the response to a field may not be converged.", "The crystal has no gap in r²SCAN, and a separate run found one of 0.63 eV in HSE06.", "The remaining notes are on the crystal's structure and ground state.", "The magnetic order is undecided, since the lowest states are too close to rank with confidence.", "The Cu ions lie on a symmetry axis and, by a rough count from the net moment, may have their d level partly filled, and no run started from a Jahn–Teller distortion that alternates from ion to ion. So r²SCAN could have missed a gap that needs such a distortion, or an order of the orbitals or charges."]}, "run_times": {"this_property": ["PBEsol+U single point, 6 runs (8 atoms, spin-polarised): from 4 s (75 k-points, light settings) to 13 s (512 k-points) on 4 vCPUs (AMD EPYC), summing to 46 s.", "PBEsol+U search for the lowest filling of the orbitals, 2 runs (8 atoms, 32 k-points, spin-polarised, light settings): 3 to 14 s each on 4 vCPUs (AMD EPYC).", "PBEsol+U relaxation (8 atoms, 432 k-points, spin-polarised, 7 steps): 22 s on 4 vCPUs (AMD EPYC).", "PBEsol+U single point with band energies, 2 runs (8 atoms, 400 k-points, spin-polarised): 8 s (bands at 10 k-points) and 20 s (bands at 114 k-points) on 4 vCPUs (AMD EPYC).", "PBEsol+U DFPT Γ-point phonons, permittivity and Born charges with their ground state (8 atoms, 400 k-points, further k-points of its own for the field's response, spin-polarised): 57 s on 16 vCPUs (AMD EPYC).", "PBEsol+U DFPT Γ-point phonons with their ground state (8 atoms, 2,025 k-points, spin-polarised): 2.2 min on 16 vCPUs (AMD EPYC).", "PBEsol+U single point with Berry-phase polarisation, 3 runs (8 atoms, 10×10×10 k-mesh, spin-polarised): 24 to 43 s each on 4 vCPUs (AMD EPYC), summing to 1.8 min.", "PBEsol+U single point with Berry-phase polarisation, 2 runs (8 atoms, 10×10×10 k-mesh, spin-polarised): 19 s each on 16 vCPUs (AMD EPYC).", "Together these used 76 vCPU-minutes."]}}